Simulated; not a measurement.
{"material": "amorphous In₂₀As₈Te₇₂", "nominal_atomic_percent": {"As": 8.0, "In": 20.0, "Te": 72.0}, "how_its_cells_were_made": "A learned potential (a NEP) cooled 6 melts of about 100 atoms (starting temperature 1200 K) at 0.7 K/ps, under 0.3 GPa, and another, PET-MAD, annealed them. VASP, in r²SCAN+rVV10 without spin, then relaxed each glass's atoms and volume at 0 K. The melts were cooled under a load, which was chosen to bring six trial glasses near their measured densities. So fast a quench leaves more disorder than a real glass has, and the composition may really crystallise or unmix.", "cell": "Number 3 of 6. One cell's values scatter about the glass's.", "atoms_in_the_cell": {"As": 8, "In": 20, "Te": 72}, "structure": {"method": "A learned potential's quench, last relaxed in r²SCAN+rVV10 by our DFT code.", "cubic_cell_side_angstrom": 15.178, "positions_angstrom": {"As": [[9.67, 5.12, 9.53], [8.38, 4.44, 13.23], [5.15, 14.24, 3.17], [8.98, 10.57, 7.16], [2.29, 4.14, 6.61], [1.31, 3.53, 3.33], [6.22, 10.16, 4.71], [10.58, 6.95, 8.05]], "In": [[0.25, 6.75, 1.46], [0.47, 10.15, 4.79], [7.51, 12.45, 14.85], [9.61, 0.01, 12.33], [14.27, 5.23, 8.16], [0.81, 15.14, 13.36], [9.89, 8.45, 3.9], [14.22, 12.21, 1.07], [2.81, 7.22, 4.25], [3.46, 9.87, 11.26], [5.56, 1.29, 12.49], [3.13, 12.52, 0.33], [6.72, 7.67, 8.01], [9.64, 8.27, 15.06], [1.73, 2.23, 10.11], [4.7, 6.27, 13.29], [13.4, 12.62, 11.45], [1.54, 15.03, 5.49], [4.99, 2.97, 3.94], [12.69, 5.58, 11.84]], "Te": [[7.07, 9.62, 0.17], [10.83, 3.51, 12.61], [6.01, 4.18, 11.85], [9.65, 13.42, 1.38], [13.9, 8.19, 5.9], [10.89, 1.65, 3.45], [5.22, 3.39, 1.16], [14.97, 6.57, 13.52], [9.51, 14.07, 6.22], [3.82, 12.0, 3.03], [11.71, 8.99, 1.64], [14.32, 3.41, 10.27], [1.84, 10.79, 13.71], [12.27, 0.0, 10.91], [1.39, 4.02, 0.74], [12.63, 6.33, 0.97], [13.49, 1.39, 13.09], [0.93, 14.34, 0.86], [14.89, 1.85, 6.2], [8.85, 5.63, 0.71], [6.95, 1.75, 5.56], [14.72, 12.82, 5.21], [1.11, 12.91, 11.61], [4.47, 5.28, 5.51], [8.37, 10.89, 3.46], [3.12, 0.88, 3.29], [7.89, 1.47, 14.13], [10.05, 5.59, 3.38], [8.49, 0.26, 3.32], [11.94, 0.21, 6.47], [12.42, 11.93, 14.05], [5.28, 14.15, 14.72], [7.1, 12.12, 10.26], [14.24, 2.21, 3.38], [0.98, 8.96, 10.14], [12.78, 7.34, 9.49], [5.98, 0.58, 9.79], [0.41, 9.81, 1.95], [8.67, 6.59, 11.53], [9.01, 12.35, 12.44], [12.95, 11.5, 8.94], [2.72, 1.96, 12.8], [11.52, 15.02, 14.96], [4.43, 12.45, 10.84], [6.32, 10.92, 7.3], [3.01, 14.15, 7.68], [2.98, 9.47, 5.81], [0.28, 5.88, 4.24], [7.33, 4.79, 8.38], [4.7, 7.56, 9.95], [12.69, 12.92, 3.32], [10.97, 2.58, 7.68], [3.1, 7.84, 1.45], [0.45, 11.0, 8.43], [12.21, 4.62, 6.31], [8.43, 4.76, 5.57], [0.71, 14.85, 9.24], [13.72, 9.24, 13.46], [8.67, 1.11, 9.86], [3.82, 2.97, 8.43], [5.72, 14.28, 5.75], [1.61, 6.33, 7.93], [11.15, 8.17, 12.63], [9.08, 8.9, 9.22], [10.8, 2.47, 0.76], [13.8, 3.31, 0.5], [11.53, 9.61, 5.89], [2.17, 6.27, 11.92], [9.83, 12.58, 8.59], [7.17, 7.68, 5.16], [6.0, 8.74, 12.67], [5.47, 6.13, 0.99]]}}, "density": {"method": "The volume that VASP's r²SCAN+rVV10 gave after the learned potential's quench.", "known_error": "It was about 4% under the measured density in 32 chalcogenide glasses and films.", "g_per_cm3": 5.74}, "thermal_conductivity": {"method": "Calculated by the harmonic theory of Allen and Feldman, in r²SCAN+rVV10 without spin, by our plane-wave PAW DFT code. That relaxed the cell's atoms again at its volume, to 0.003 eV/Å, and found its force constants by perturbation theory, at 300 eV and Γ. They were interpolated to 4×4×4 wavevectors. The long-ranged forces of the Born charges are left out in this cell, where the filled and empty levels at that k-point, which may be a defect's, lie within 0.5 eV, and the levels there are smeared by 0.05 eV. A mode's diffusivity sums its couplings to the others by the heat flux, and we gave that sum's delta function a Gaussian's standard deviation of 0.28 meV, which is four spacings of the lower half of the modes. The modes have Bose–Einstein statistics, and the structure is frozen at every temperature. Anharmonicity, the long free paths of sound waves, any electrons' heat and a film's interfaces are left out.", "known_error": "It usually reads low, and it failed its check on changes. For about 35 chalcogenide glasses and films at room temperature, it gave a median of about 0.75 of the measured value, and 0.6 to 1.15 for eight in ten. Most bulk selenides read about 0.7, as did Ge₂Sb₂Te₅, the best-measured film, while one laboratory's films and two Te-rich glasses mostly read high. It followed the changes among bulk Ge–Ga–Se glasses, but among like tellurides it did worse than assuming none. Other temperatures are unchecked, and many such glasses soften or crystallise below 600 K.", "cautions": ["Some of these results are doubtful; see the notes after them."], "at_300_k_w_per_m_k": 0.145, "along_x_y_and_z_at_300_k_w_per_m_k": [0.15, 0.142, 0.144], "by_temperature_w_per_m_k": {"100 K": 0.137, "150 K": 0.142, "200 K": 0.144, "250 K": 0.145, "300 K": 0.145, "400 K": 0.146, "500 K": 0.146, "600 K": 0.146}, "notes_on_the_results": {"cautions": ["In this cell, some interpolated modes away from Γ are imaginary, and are left out."]}}, "run_times": ["r²SCAN+rVV10 relaxation, perturbation theory and Allen–Feldman sums in our DFT code (100 atoms): 3,165 s on 16 vCPUs (AMD EPYC)."]}